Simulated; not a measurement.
{"material": "amorphous In₇₇Si₁₇Ge₆ oxide", "nominal_atomic_percent": {"Ge": 2.29, "In": 29.45, "O": 61.76, "Si": 6.5}, "how_its_cells_were_made": "The learned potential PET-MAD-S 1.6 cooled 6 melts of about 102 atoms (starting temperature 3100 to 3600 K) at 68 to 210 K/ps, with its pressure corrected to DFT's, to 45% of their starting temperature, and then to 300 K in a few ps. VASP, in r²SCAN+rVV10 without spin, then relaxed each glass's atoms and volume at 0 K. Springs kept the hot anions from pairing. So fast a quench leaves more disorder than a real glass has, and the composition may really crystallise or unmix.", "cell": "Number 6 of 6. One cell's values scatter about the glass's.", "atoms_in_the_cell": {"Ge": 2, "In": 30, "O": 63, "Si": 7}, "structure": {"method": "A learned potential's quench, last relaxed in r²SCAN+rVV10 by our DFT code.", "cubic_cell_side_angstrom": 10.963, "positions_angstrom": {"Ge": [[8.04, 7.75, 9.24], [6.82, 6.97, 3.58]], "In": [[7.16, 10.81, 7.75], [3.26, 0.93, 0.31], [9.15, 8.25, 5.65], [9.44, 2.58, 1.62], [4.91, 9.14, 9.81], [1.47, 2.33, 2.53], [3.44, 7.29, 4.42], [2.08, 2.93, 7.52], [7.24, 3.84, 3.69], [0.3, 8.72, 10.13], [1.78, 4.15, 10.66], [4.63, 1.16, 3.5], [7.38, 5.05, 7.6], [6.57, 0.97, 0.3], [4.38, 4.41, 1.91], [1.12, 8.11, 2.38], [5.26, 9.37, 2.04], [9.74, 2.75, 5.73], [8.73, 2.54, 8.9], [7.56, 0.23, 4.74], [2.22, 10.24, 4.14], [0.03, 0.18, 7.32], [5.63, 8.16, 6.68], [10.43, 5.7, 1.3], [10.64, 5.68, 8.21], [8.37, 8.88, 0.9], [7.37, 4.92, 0.44], [5.38, 2.83, 6.47], [1.37, 8.22, 6.77], [3.58, 5.81, 7.9]], "O": [[5.68, 6.28, 7.59], [0.27, 10.8, 9.41], [3.71, 4.16, 6.2], [5.92, 3.54, 8.38], [10.31, 7.87, 1.06], [8.15, 4.42, 9.57], [2.45, 3.0, 4.22], [7.42, 2.61, 1.23], [9.07, 1.13, 7.2], [9.16, 9.0, 9.77], [3.28, 10.28, 10.04], [3.0, 3.0, 1.1], [7.41, 9.39, 6.18], [1.91, 8.07, 0.43], [0.73, 7.5, 8.56], [5.52, 7.55, 4.62], [8.67, 6.81, 7.89], [7.42, 1.0, 9.38], [1.72, 5.43, 5.15], [2.97, 5.72, 0.77], [10.35, 4.28, 4.49], [2.1, 10.31, 7.04], [3.57, 7.23, 9.46], [6.54, 9.81, 0.24], [3.34, 8.76, 2.91], [3.69, 1.57, 7.34], [8.34, 2.17, 4.23], [4.88, 1.91, 10.2], [8.22, 6.73, 4.57], [9.11, 10.71, 1.63], [10.53, 1.42, 3.04], [7.08, 8.25, 2.44], [7.69, 6.97, 10.78], [6.33, 5.52, 2.64], [5.42, 4.41, 0.0], [8.76, 4.68, 1.97], [0.29, 6.35, 3.17], [0.52, 10.0, 2.82], [1.56, 8.34, 4.67], [4.79, 10.01, 7.55], [4.62, 7.87, 0.66], [5.28, 3.09, 3.42], [9.92, 1.93, 10.54], [1.58, 4.9, 7.86], [10.63, 6.64, 5.9], [0.34, 3.71, 1.44], [3.82, 10.96, 5.25], [3.7, 5.35, 3.69], [9.44, 4.02, 7.41], [6.88, 4.14, 5.76], [6.35, 1.07, 6.23], [3.51, 4.02, 9.23], [6.66, 8.7, 8.65], [0.11, 5.38, 10.3], [4.89, 0.47, 1.48], [3.42, 7.48, 6.53], [1.3, 2.33, 9.44], [10.51, 9.3, 6.71], [0.64, 1.93, 6.38], [6.02, 10.59, 3.6], [9.33, 10.21, 4.25], [2.72, 0.73, 2.83], [1.16, 0.94, 0.69]], "Si": [[10.08, 10.8, 2.92], [4.97, 3.43, 9.71], [2.92, 4.4, 4.77], [3.61, 10.95, 6.88], [0.16, 5.66, 4.68], [0.4, 1.22, 10.27], [3.26, 7.18, 0.1]]}}, "density": {"method": "The volume that VASP's r²SCAN+rVV10 gave after the learned potential's quench.", "known_error": "It was 4% from the measured density (root mean square) in 45 oxide glasses and dense films.", "g_per_cm3": 6.04}, "thermal_conductivity": {"method": "Calculated by the harmonic theory of Allen and Feldman, in r²SCAN+rVV10 without spin, by our plane-wave PAW DFT code. That relaxed the cell's atoms again at its volume, to 0.003 eV/Å, and found its force constants by perturbation theory, at 500 eV and Γ. They were interpolated to 4×4×4 wavevectors, with the long-ranged forces of the Born charges. A mode's diffusivity sums its couplings to the others by the heat flux, and we gave that sum's delta function a Gaussian's standard deviation of 1 meV, which is four spacings of the lower half of the modes. The modes have Bose–Einstein statistics, and the structure is frozen at every temperature. Anharmonicity, the long free paths of sound waves, any electrons' heat and a film's interfaces are left out.", "known_error": "It usually reads low, and it failed its check on films. For about 55 bulk oxide glasses at room temperature, it gave a median 0.8 of the measured value, and 0.65 to 1.1 for eight in ten. About a quarter of those were measured as diffusivities, which we multiplied by our own heat capacities. For 19 oxide and nitride films the median was 0.8 too, but that range was 0.5 to 1.6, and it predicted the changes between one laboratory's films no better than assuming none. In–Zn and In–Ga–Zn oxides read 0.45 to 0.75, and no oxide of Hf or Zr could be checked. Other temperatures are nearly unchecked, and the cold values can be much lower still, as Si₃N₄'s was at 100 K.", "at_300_k_w_per_m_k": 0.679, "along_x_y_and_z_at_300_k_w_per_m_k": [0.722, 0.669, 0.648], "by_temperature_w_per_m_k": {"100 K": 0.406, "150 K": 0.52, "200 K": 0.594, "250 K": 0.645, "300 K": 0.679, "400 K": 0.722, "500 K": 0.746, "600 K": 0.76}}, "dielectric_response": {"method": "Perturbation theory in r²SCAN+rVV10 by our DFT code, on a shifted 2×2×2 mesh, with the ions' part from the harmonic modes at Γ. One soft mode can dominate that part in a cell.", "known_error": "These weren't themselves checked against measurements. In 356 oxide cells both constants were a median 2% above those of a method in VASP, whose static constant erred by about 25% against measured oxides. That one was 1.6 to 1.8 times too high for five of nine films with much La or Zr, and only 0.4 to 0.6 of the four highest measured constants, those of Nb₂O₅, SrTa₂O₆, LaLuO₃ and a bismuth borate.", "electronic_dielectric_constant": 3.98, "static_dielectric_constant": 13.8, "mean_born_charges_e": {"Ge": 3.3, "In": 3.26, "O": -2.03, "Si": 3.32}}, "notes_on_the_results": {"remarks": ["1 of the 6 melts showed Bragg peaks at first, and ended amorphous only when cooled again, faster."]}, "run_times": ["r²SCAN+rVV10 relaxation, perturbation theory with a field and Allen–Feldman sums in our DFT code (102 atoms): 698 s on 16 vCPUs (AMD EPYC)."]}